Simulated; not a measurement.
{"formula": "BaCaGa3", "space_group": "Cmcm", "property": "optical response and colour of a metal", "method": {"name": "r²SCAN", "program": "dft", "known_error": "In our tests on 21 metals, its reflectance near 633 nm missed the measured one by 4 percentage points in the median, but by 19 to 28 in copper, TiN and AuAl₂, and in an earlier test by 38 in VN."}, "notes": ["The spectrum is that of independent particles, without local fields or spin–orbit coupling. The free electrons' damping isn't calculated, but taken as 0.1 eV. The transitions between bands are smeared by 0.1 eV, and their lifetimes, which would smooth peaks and dips, are left out.", "A reflectance is a flat surface's at normal incidence, and the colour is that of its mirror reflection in daylight. They and ε are means over polarisations. The film is free-standing and has that mean ε, and the sunlight is AM1.5G. The sphere is far smaller than the wavelength, and a value for a range is a mean over photon energy. The dip is the lowest clear local minimum from 390 to 750 nm, and its place is only rough.", "The lowest plasmon is taken as the first energy at which ε₁ rises through zero with an ε₂ under 2, or under 5 if that zero is sharp. The strongest peak of energy loss can lie far higher. Over 8 eV ε₁ often grazes zero, so the plasmon can be many eV wide, and another zero could have counted. Its energy hasn't been tested against measurement."], "values": {"unscreened_plasma_energy_of_free_electrons_eV": 2.66, "least_unscreened_plasma_energy_over_polarisations_eV": 1.93, "polarisation_of_plasmon_and_onset": "along c", "lowest_plasmon_eV": 10.74, "interband_onset_eV": null, "reflectance_percent": {"450 nm": 40, "550 nm": 44, "633 nm": 49, "650 nm": 50}, "permittivity_at_633_nm": {"ε1": -0.84, "ε2": 15}, "dip_in_reflectance": {"wavelength_nm": 490, "reflectance_percent": 38}, "interband_ε2": {"0.5 eV": 30, "0.75 eV": 17, "1 eV": 22, "1.25 eV": 19, "1.5 eV": 17, "2 eV": 15, "3 eV": 9.7, "5 eV": 6.8}, "plasmonic_quality_−ε1/ε2_at_633_nm": 0.06, "colour_CIELAB": {"L*": 72, "a*": 5, "b*": 5, "C*": 7}, "sunlight_absorbed_by_an_opaque_piece_percent": 52, "daylight_through_a_10_nm_film_percent": 37, "width_of_hyperbolic_range_eV": 0.0, "absorption_of_a_small_sphere_in_water_um2_per_um3": {"400 to 700 nm": 18, "700 to 1350 nm": 6.2}, "mean_interband_ε2_from_800_to_2500_nm": 20}, "structure": {"cell": {"a": 4.901, "b": 26.339, "c": 4.353}, "sites": [["Ba", "4c", 0, 0.0741, 0.25], ["Ca", "4c", 0, 0.7947, 0.25], ["Ga", "4c", 0, 0.3763, 0.25], ["Ga", "4c", 0, 0.4761, 0.25], ["Ga", "4c", 0, 0.6735, 0.25]], "relaxed_in": "r²SCAN", "starting_structure": "a calculated one from the Alexandria database"}, "ground_state": {"method": "r²SCAN", "program": "dft", "energy_above_hull_meV_per_atom": 34, "magnetic_order": "none"}, "notes_on_the_results": {"notes": ["The free electrons' plasma energy is 2.66 eV (2.3 along a, 1.9 along b and 3.5 along c). The plasmon is given for light polarised along c, where the crystal conducts best. That polarisation's ε₁ first rises through zero at 0.79 eV, but with an ε₂ of 20 that is too damped to count as a plasmon. The lowest zero that is sharp, or has little loss, is the plasmon at 10.74 eV.", "Up to 8 eV, the mean ε₂ of the transitions between bands has a local peak of 23 at 1.1 eV. For light polarised along c, the ε₂ of the transitions between bands is already over 1 at 0.3 eV, the lowest energy that is looked at, so no onset is given. A clear window, in which it stays under 1 just above the plasmon, is looked for only where the plasmon lies under 5 eV.", "At 633 nm, by axis, ε is 0.72 + 9.8i along a, 0.62 + 19i along b and −3.9 + 17i along c. Depending on the polarisation, it reflects 40% along a, 52% along b and 56% along c, a contrast of 16 points.", "The absorption of a small sphere of it in water has no strong, clear peak between 0.5 and 5 eV, but rises to 77 μm² per μm³ by 5 eV. The sphere's plasmon needs ε₁ near −3.5 and a small ε₂.", "From 1.72 eV to 5.22 eV, ε₁ is negative for one polarisation and positive for another, and that is the widest of several such stretches. But to count as hyperbolic it has to be larger in size than ε₂ in both, and no such range is 0.05 eV wide. Within that stretch it comes nearest at 3.64 eV, where ε is 6.4 + 8.1i along a, −2.6 + 9.7i along b and −4.6 + 8.1i along c."]}, "run_times": {"this_property": ["r²SCAN single point with independent-particle optics (10 atoms, 200 k-points, 100-point k-mesh for the optics, 159 bands, k·p interpolation between the k-points): 1.9 min on 4 vCPUs (AMD EPYC)."]}}